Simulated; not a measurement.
{"formula": "C14H16N2O6Zn", "space_group": "P2_1/c", "property": "relaxed structure and formation energy", "method": {"name": "r²SCAN+rVV10", "program": "dft", "known_error": "On molecular and organic crystals with hydrogen in our tests, none with a Hubbard U, it put 14 formation energies 0.1 eV per atom below their measured enthalpies, and made volumes 5% too small, on average. Its competing phases and elements may have used any of our builds. Put on one zero, their energies agreed within 0.13 meV per atom in nine of ten, but about one magnetic run in fifty ended in another state."}, "notes": ["The hull is built from a list of measured and predicted phases of these elements, in the same method. Most of those were relaxed by a learned potential and then loosely by DFT, which in a few left the potential's cell as it was.", "The formation energy leaves out zero-point energy, which matters with so much hydrogen.", "An organic compound can lie far above the hull and still keep, since its bonds change only over high barriers.", "The groups are judged by their atoms' distances, and leave out bonds to metals.", "A label such as H1 counts that element's sites, in the structure's order.", "The formation energy is relative to N₂ molecules, H₂ molecules, hcp Zn, graphite and O₂ molecules.", "Our list of phases has no other structure of this formula, so none was compared.", "The gap in r²SCAN+rVV10 is typically 20 to 30% too narrow, by our tests."], "values": {"formation_energy_eV_per_atom": -0.43, "energy_above_hull_meV_per_atom": 144, "cohesive_energy_eV_per_atom": 4.88, "band_gap_eV": 3.59, "gap_is_direct": true, "least_direct_gap_eV": 3.59, "density_g_per_cm3": 1.78, "volume_Å3_per_atom": 8.92, "magnetic_order": "none", "covalent_groups_of_non_metals_per_formula_unit": {"C7H6NO2": 2, "H2O": 2}, "dimensions_of_bonding": 2, "is_polar": false, "nearest_neighbours_Å": {"H–O": 0.98, "H–C": 1.08, "C–O": 1.26, "N–C": 1.33, "C–C": 1.38, "Zn–O": 2.1}, "neighbours": {"N": "2 C at 1.33 and 1.34 Å (119° apart) and 1 Zn at 2.14 Å", "H1": "1 O at 0.98 Å, facing 1 O at 1.77 Å (O–H···O 155°)", "H2": "1 O at 0.98 Å, facing 1 O at 1.74 Å (O–H···O 170°)", "H3, H4, H5, H6, H7 and H8": "1 C at 1.08 to 1.10 Å", "Zn": "4 O (2 at 2.10 and 2 at 2.12 Å) and 2 N at 2.14 Å [ZnO₄N₂ octahedron]", "C1": "2 O at 1.26 Å (125° apart) and 1 C at 1.53 Å", "C2": "2 H at 1.09 and 1.10 Å (107° apart) and 2 C at 1.50 and 1.53 Å (C–C–C 114°)", "C3 and C5": "1 H at 1.08 Å, 1 N at 1.33 to 1.34 Å and 1 C at 1.39 Å (N–C–C 122 to 123°)", "C4 and C7": "1 H at 1.08 Å and 2 C at 1.38 to 1.40 Å (C–C–C 119°)", "C6": "3 C (1 at 1.39, 1 at 1.40 and 1 at 1.50 Å)", "O1": "2 H at 0.98 Å (111° apart) and 1 Zn at 2.12 Å", "O2": "1 C at 1.26 Å", "O3": "1 C at 1.26 Å and 1 Zn at 2.10 Å (C–O–Zn 128°)"}, "lowest_mixture_of_other_formulas": [{"formula": "NH3·H2O", "space_group": "Pbca", "share_of_atoms": 0.359, "formation_energy_eV_per_atom": -0.675}, {"formula": "C", "share_of_atoms": 0.359}, {"formula": "H2O", "space_group": "R-3", "share_of_atoms": 0.231, "formation_energy_eV_per_atom": -1.067, "structure_is_from": "the Materials Project"}, {"formula": "ZnO", "space_group": "P6_3mc", "share_of_atoms": 0.051, "formation_energy_eV_per_atom": -1.665, "structure_is_from": "the Materials Project"}], "energy_above_that_mixture_meV_per_atom": 144}, "structure": {"cell": {"a": 9.093, "b": 8.438, "c": 11.065, "beta": 125}, "sites": [["N", "4e", 0.2578, 0.0678, 0.0546], ["H", "4e", 0.0181, 0.1543, 0.1997], ["H", "4e", 0.0918, -0.0132, 0.2865], ["H", "4e", 0.1475, 0.1762, 0.854], ["H", "4e", 0.1727, 0.0424, 0.6396], ["H", "4e", 0.2796, 0.7056, 0.3432], ["H", "4e", 0.2992, 0.0432, 0.5646], ["H", "4e", 0.389, 0.535, 0.76], ["H", "4e", 0.4395, 0.227, 0.4117], ["Zn", "2a", 0, 0, 0], ["C", "4e", 0.1449, 0.6684, 0.024], ["C", "4e", 0.2599, 0.5299, 0.1229], ["C", "4e", 0.2717, 0.1518, 0.9594], ["C", "4e", 0.4093, 0.6669, 0.3714], ["C", "4e", 0.4077, 0.0331, 0.1866], ["C", "4e", 0.4219, 0.5789, 0.2708], ["C", "4e", 0.4356, 0.2047, -0.0073], ["O", "4e", 0.0932, 0.0612, 0.2186], ["O", "4e", 0.0987, 0.6689, 0.8923], ["O", "4e", 0.1008, 0.7287, 0.5797]], "relaxed_in": "r²SCAN+rVV10", "before_relaxation": {"source": "a measured one from the Crystallography Open Database", "space_group": "P2_1/c", "cell": {"a": 9.175, "b": 8.686, "c": 11.297, "beta": 125.42}, "sites": [["N", "4e", 0.2589, 0.0777, 0.0596], ["H", "4e", 0.031, 0.13, 0.207], ["H", "4e", 0.078, 0.002, 0.272], ["H", "4e", 0.1733, 0.1814, 0.8765], ["H", "4e", 0.184, 0.0229, 0.6308], ["H", "4e", 0.2962, 0.7004, 0.3422], ["H", "4e", 0.2994, 0.0158, 0.5698], ["H", "4e", 0.3998, 0.5104, 0.7555], ["H", "4e", 0.4453, 0.2388, 0.433], ["Zn", "2a", 0, 0, 0], ["C", "4e", 0.1456, 0.6768, 0.0201], ["C", "4e", 0.2592, 0.5437, 0.1185], ["C", "4e", 0.2761, 0.1572, 0.9674], ["C", "4e", 0.4073, 0.6699, 0.3659], ["C", "4e", 0.4098, 0.0449, 0.19], ["C", "4e", 0.4204, 0.5881, 0.2667], ["C", "4e", 0.4392, 0.2054, 0.0003], ["O", "4e", 0.0871, 0.0534, 0.2153], ["O", "4e", 0.09, 0.6719, 0.8894], ["O", "4e", 0.1103, 0.7188, 0.577]]}}, "measured": ["Measured at 298 K: a = 9.175 Å, b = 8.686 Å, c = 11.297 Å and β = 125.42° (Li et al., Acta Crystallographica E, 2011; COD 2232112). The relaxed volume is 5.2% smaller. In the measured cell, the relaxed fractional coordinates put every atom but H within 0.14 Å of its measured place, and every H within 0.26 Å. A measured place of H is often rough, above all where it was found with X-rays, which hardly see H and put it too near the atom that it is bonded to."], "notes_on_the_results": {"notes": ["DFT reaches this structure both by itself and after a learned potential has taken the relaxation's first steps. No distortion of lower symmetry was looked for, except any that an order of spins or orbitals brings, so the crystal may be unstable against one.", "Its volume ends 5% smaller than in the measured structure from which it began. The calculation leaves out thermal and zero-point expansion.", "The strongest bonds, judged by their lengths, form layers, and the shortest contact between those is H–O at 1.74 Å. Between atoms other than H it is O–O at 2.71 Å.", "No moments survive from a start with parallel spins.", "The band gap is direct, at Γ. The conduction bands are as low at a point near k = (0.08, 0, 0.3), to within 0.01 eV. Here k is in the reciprocal axes of the conventional cell."]}, "run_times": {"relaxation_and_ground_state": ["The learned potential PET-MAD, first guess at the structure, which DFT may not use (78 atoms): 36 s on 4 vCPUs (AMD EPYC).", "r²SCAN+rVV10 single point, 2 runs (78 atoms, 18 k-points, spin-polarised): 18 to 20 s each on 16 vCPUs (AMD EPYC).", "r²SCAN+rVV10 relaxation, 5 runs (78 atoms): from 17 s (18 k-points, 2 steps) to 42 s (18 k-points, 13 steps) on 16 vCPUs (AMD EPYC), summing to 2.3 min.", "r²SCAN+rVV10 single point with band energies, 2 runs (78 atoms, 18 k-points): 15 s (bands at 6 k-points) and 28 s (bands at 46 k-points) on 16 vCPUs (AMD EPYC).", "Together these used 60 vCPU-minutes."]}}